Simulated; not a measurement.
{"formula": "MgPd6Au2", "space_group": "C2/m", "property": "electric field gradients and quadrupole couplings", "method": {"name": "r²SCAN", "program": "our DFT code", "known_error": "These runs use's own PAW data, which differ from the ground state's."}, "notes": ["The gradients are for atoms at rest. Vzz is the tensor's principal value of largest size. A coupling is the size of eQVzz/h, for the isotope's tabulated quadrupole moment Q (Stone, IAEA, INDC(NDS)-0833, 2021). A site's number counts its element's sites in the structure's order.", "Spin–orbit coupling is left out, which can move the gradients at and beside Au. In our tests it moved some heavy elements' by next to nothing, and Bi's in Bi₂Se₃ by over half."], "caution": "Some of these results are doubtful; see the notes after them.", "structure": {"cell": {"a": 8.826, "b": 3.974, "c": 8.381, "beta": 107.47}, "sites": [["Mg", "2a", 0, 0, 0], ["Pd", "4i", -0.0001, 0, 0.3327], ["Pd", "4i", 0.3344, 0, 0.1107], ["Pd", "4i", 0.3347, 0, 0.4448], ["Au", "4i", 0.3323, 0, 0.7772]], "relaxed_in": "r²SCAN", "starting_structure": "a calculated one from the Alexandria database"}, "values": {"sites": {"Mg": {"Vzz_1e21_V_per_m2": 0.14, "asymmetry": 0.92, "isotope": "25Mg", "quadrupole_coupling_size_MHz": 0.693, "highest_NQR_line_MHz": 0.186}, "Pd1": {"Vzz_1e21_V_per_m2": 1.74, "asymmetry": 0.75, "isotope": "105Pd", "quadrupole_coupling_size_MHz": 27.8, "highest_NQR_line_MHz": 7.67}, "Pd2": {"Vzz_1e21_V_per_m2": -0.97, "asymmetry": 0.45, "isotope": "105Pd", "quadrupole_coupling_size_MHz": 15.5, "highest_NQR_line_MHz": 4.5}, "Pd3": {"Vzz_1e21_V_per_m2": -2.19, "asymmetry": 0.19, "isotope": "105Pd", "quadrupole_coupling_size_MHz": 34.9, "highest_NQR_line_MHz": 10.4}, "Au": {"Vzz_1e21_V_per_m2": -6.07, "asymmetry": 0.04, "Vzz_axis": "at 41° to its shortest bond (to Pd)", "isotope": "197Au", "quadrupole_coupling_size_MHz": 80.3, "highest_NQR_line_MHz": 40.1}}}, "ground_state": {"method": "r²SCAN", "program": "our DFT code", "energy_above_hull_meV_per_atom": 8, "magnetic_order": "none"}, "notes_on_the_results": {"notes": ["By Löwdin's projections in our DFT code, Au's d orbitals hold 9.75 electrons, and dxy + dx²−y² − (dxz + dyz)/2 − dz² is +0.01, with z along the axis of Vzz. These counts move charge from anions to cations, so they compare only between sites with like neighbours, and to about 0.03 electron. A positive imbalance makes Vzz more positive, but uneven p orbitals, which aren't counted, often outweigh it.", "The gradient at Pd1, Pd2 and Pd3 is what is left of large parts that cancel. In our repeats of gradients over 0.3 × 10²¹ V/m² that passed our other checks, our DFT code's and VASP's sizes differed by over a quarter at 3 of 36 sites of Pd.", "The gradient at Au is less sure than the known error says. Those of linear gold(I) were 11 to 38% too small, and those of square-planar gold(III) up to 1.9 mm/s off, most of all where the measured one is near zero.", "At Mg, Pd1, Pd2 and Pd3, a coarser mesh of k-points may change the gradient by up to a quarter, or by 0.04 × 10²¹ V/m² where it is small.", "Where the asymmetry is near 1, Vzz's sign and axis say little.", "The remaining notes are on the crystal's structure and ground state.", "The crystal lies 8 meV per atom above another structure of this formula, one from Alexandria in space group P4_2/mnm."]}, "run_times": {"this_property": ["Our DFT code, r²SCAN single point with electric field gradients (9 atoms, 3,072 k-points): 56 s on 16 vCPUs (Intel Xeon).", "Our DFT code, r²SCAN single point with electric field gradients on a coarser k-mesh as a check (9 atoms, 1,512 k-points): 49 s on 16 vCPUs (Intel Xeon).", "Our DFT code, r²SCAN single point (9 atoms, 675 k-points): 22 s on 16 vCPUs (AMD EPYC).", "Together these used 34 vCPU-minutes."]}}